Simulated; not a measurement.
{"formula": "Sr2Au2BiSb", "space_group": "P-6m2", "property": "electric field gradients and quadrupole couplings", "method": {"name": "r²SCAN+rVV10", "program": "dft", "known_error": "In our tests on 74 crystals, 83 quadrupole couplings of various elements lay typically 10% from the measured ones, and within 25% four times in five, though small ones can be far off."}, "notes": ["The gradients are for atoms at rest. Vzz is the tensor's principal value of largest size. A coupling is the size of eQVzz/h, for the isotope's tabulated quadrupole moment Q (Stone, IAEA, INDC(NDS)-0833, 2021, and for Bi arXiv:2503.19488). A site's number counts its element's sites in the structure's order. The gradients are calculated with harder PAW data than usual, which can change the gradients at elements other than Bi by about a tenth.", "Spin–orbit coupling is left out, which can move the gradients at and beside Au, Bi and Sb. In our tests it moved some heavy elements' by next to nothing, and Bi's in Bi₂Se₃ by over half."], "caution": "The crystal's structure or ground state is in some doubt; see the notes after the results.", "structure": {"cell": {"a": 4.769, "c": 8.685}, "sites": [["Sr", "2g", 0, 0, 0.2457], ["Au", "1c", "1/3", "2/3", 0], ["Au", "1f", "2/3", "1/3", 0.5], ["Bi", "1d", "1/3", "2/3", 0.5], ["Sb", "1e", "2/3", "1/3", 0]], "relaxed_in": "r²SCAN+rVV10", "starting_structure": "a calculated one from the Open Quantum Materials Database"}, "values": {"sites": {"Sr": {"Vzz_1e21_V_per_m2": 0.42, "asymmetry": 0.0, "isotope": "87Sr", "quadrupole_coupling_size_MHz": 3.08, "highest_NQR_line_MHz": 0.513}, "Bi": {"Vzz_1e21_V_per_m2": -50.7, "asymmetry": 0.0, "Vzz_axis": "along c", "isotope": "209Bi", "quadrupole_coupling_size_MHz": 518, "highest_NQR_line_MHz": 86.3}, "Sb": {"Vzz_1e21_V_per_m2": -26.8, "asymmetry": 0.0, "isotope": "121Sb", "quadrupole_coupling_size_MHz": 351, "highest_NQR_line_MHz": 105}}}, "ground_state": {"method": "r²SCAN+rVV10", "program": "dft", "energy_above_hull_meV_per_atom": 6, "magnetic_order": "none"}, "notes_on_the_results": {"notes": ["By Löwdin's projections, Bi's p orbital along the axis of Vzz holds 1.45 electrons, and the two across it 1.21 each on average. These counts move charge from anions to cations, so they compare only between sites with like neighbours, and to about 0.03 electron. In our tests such counts followed large changes of a gradient, but not always those of about 10%.", "The remaining notes are on the crystal's structure and ground state.", "The ground state's bands, in r²SCAN+rVV10, touch or overlap only slightly, and that functional can close a real gap."]}, "run_times": {"this_property": ["r²SCAN+rVV10 single point with electric field gradients (6 atoms, 320 k-points, 800 eV cutoff): 34 s on 4 vCPUs (AMD EPYC).", "r²SCAN+rVV10 single point (6 atoms, 320 k-points): 19 s on 4 vCPUs (AMD EPYC).", "Together these used 3.5 vCPU-minutes."]}}